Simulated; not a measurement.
{"formula": "PbCdNiF6", "space_group": "P-31c", "property": "magnetic ordering temperature, exchange couplings and magnons", "method": {"name": "r²SCAN+U (U = 2.4 eV on Ni) fit to collinear orders' energies, with a classical Monte Carlo", "program": "The DFT code and UppASD 6.0.2", "known_error": "On oxides and fluorides with a U it was mostly too low, and came within a quarter of the measured ordering temperature for 7 of 9 in our first test but only 1 of 11 in a second, where it gave 0.1 to 2 times the measured one, and it was far too high for a ferromagnetic iodide."}, "notes": ["The couplings are from the energies of collinear orders, with the relaxed crystal held. 10 runs were made, in cells of up to 36 atoms. The k-meshes have 16 to 48 points.", "The magnons are from linear spin-wave theory without anisotropy.", "The Curie–Weiss temperature is much rougher than an ordering temperature, and can have the wrong sign where couplings compete.", "A coupling's neighbours are the number of such pairs that an atom of its first site has, on average.", "With the same couplings, quantum spins S would have mean-field and Curie–Weiss temperatures (S + 1)/S times as large as these classical ones.", "With a U the couplings and magnons may still be too strong. Classical spins order too low, which can hide that in the temperature.", "The values leave out spin–orbit coupling.", "The remaining notes are on the crystal's structure and ground state.", "In our tests on five chlorides and bromides, the gap in r²SCAN with a U was up to 1.5 eV too narrow. We have tested no fluoride, whose gap may be several eV too narrow.", "With spin–orbit coupling a gap in r²SCAN+U is usually too narrow, so it needn't be nearer the real one than the gap without.", "r²SCAN+U can choose the wrong magnetic order, or give one to a crystal that really has none."], "caution": "The crystal's structure or ground state is in some doubt; see the notes after the results.", "values": {"neel_temperature_K": 1.4, "mean_field_temperature_K": 1.9, "curie_weiss_temperature_K": -2.4, "model_keeps_the_order": true, "magnon_bandwidth_meV": 0.63, "fastest_magnon_speed_km_per_s": 0.4, "slowest_magnon_speed_km_per_s": 0.29, "mean_spins_with_what_they_induce_μB": {"Ni": 2.0}, "chief_couplings": [{"pair": "Ni–Ni", "distance_Å": 5.59, "neighbours": 6, "spins": "67% opposed", "J_meV": -0.05}, {"pair": "Ni–Ni", "distance_Å": 6.06, "neighbours": 6, "spins": "33% opposed", "J_meV": 0.01}, {"pair": "Ni–Ni", "distance_Å": 8.24, "neighbours": 6, "spins": "opposed", "J_meV": -0.06}]}, "structure": {"cell": {"a": 5.589, "c": 10.257}, "sites": [["Pb", "2b", 0, 0, 0], ["Cd", "2c", "1/3", "2/3", 0.25], ["Ni", "2d", "2/3", "1/3", 0.25], ["F", "12i", 0.0293, 0.3731, 0.6405]], "relaxed_in": "r²SCAN+U (U = 2.4 eV on Ni)", "starting_structure": "a calculated one from the Alexandria database"}, "ground_state": {"method": "r²SCAN+U", "program": "dft", "energy_above_hull_meV_per_atom": 45, "magnetic_order": "antiferromagnetic"}, "notes_on_the_results": {"notes": ["They are fitted to E = −Σ J e·e over pairs of unit vectors, so a positive J favours parallel spins. There are 3 couplings, out to 8.2 Å, which take in those of longer bonds. The fit misses the energies by 0.00 meV per spin, where those energies span 0.55 meV per spin.", "All of one atom's couplings add up to: Ni +0.50 meV. In such a sum each counts as positive where it favours this order. In the model, parallel spins lie 0.55 meV per spin above this order, with the structure held.", "In the model this order is stable against every small turn, so no spiral, canting or other order lies lower.", "The remaining notes are on the crystal's structure and ground state.", "The ground state's band edges weren't searched for again with spin–orbit coupling, so its gap with that may be too wide."]}, "run_times": {"this_property": ["r²SCAN+U single point, 8 runs (36 atoms, spin-polarised): from 6 s to 34 s (both of those: 16 k-points) on 16 vCPUs, summing to 2.5 min.", "r²SCAN+U single point, 2 runs (18 atoms, 48 k-points, spin-polarised): 27 to 37 s each on 4 vCPUs (Intel Xeon).", "UppASD, classical Heisenberg Monte Carlo temperature scan with the model's ground state and spin waves (4 spins and 36 couplings per cell, supercells of some thousands of spins): 15 s on 16 vCPUs (Intel Xeon).", "Together these used 49 vCPU-minutes."]}}